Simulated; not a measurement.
{"material": "amorphous SiO₂/largely crystalline HfO₂ with an oxide layer of Ga", "family": "dipole layers between amorphous silica and largely crystalline hafnia", "design": {"dopant": "Ga", "codopant": null, "share": 50}, "added_cations_1e14_per_cm2": {"Ga": 7.26}, "method": "Learned potentials made this structure. NEP89 quenched the two films, and PET-MAD relaxed them, and then, with every mass set to 25 u, melted the middle of the stack at 5000 K, held it at 3200 K for 4.5 ps, cooled it to 1400 K in 9 ps and then to 100 K, and relaxed it. r²SCAN at 500 eV (PAW, Γ point, dipole correction) then relaxed it for up to 12 steps, towards 0.12 eV/Å. Atoms tagged 0 stayed where the potentials put them, and those tagged 2 moved as one body. The undoped stacks' and crystalline oxides' values were calculated beforehand in the DFT code, with the same PAW files. A threshold shift is the vacuum step of a blank, which is the same stack with a layer of HfO₂, less this stack's.", "check_against_measurements": "This method missed its check: for six elements, differences between mean shifts were 0.32 V off, where 0.25 was allowed and predicting no change gives 0.44. That supports a large change's direction, and not its size. The other quantities are unchecked. No measured shift was compared for Ga.", "limits": "There is no silicon channel, gate metal or fixed charge, and the layer was put at the interface by hand. The potentials have no explicit long-range electrostatics. PET-MAD's energies favour large dipoles more than r²SCAN's do, so it probably exaggerates differences between layers. The slab's free faces can set its gap. The melt's height is fixed by an assumed volume for each oxide, which the added thickness mostly repeats.", "note": "This is one small glass. Its step scatters from glass to glass by 0.6 to 1.2 V, depending on the layer, so only the mean of many is a prediction. A state's shares are as the DFT code divides it among the atoms, and another division would give other shares.", "zero_of_the_shifts": "The blank only adds HfO₂ to HfO₂, which should shift nothing, yet its vacuum step lies 0.26 ± 0.05 V from that of the stack with no layer, for an unknown cause. So the zero of these shifts is unsure by about that much, and those from the blank were mostly more negative than the measured ones.", "threshold_shift_of_all_cells_V": {"mean": 0.137, "standard_error": 0.067, "cells": 128, "mean_from_the_stack_with_no_layer": 0.402}, "r2SCAN": {"vacuum_step_hafnia_less_silica_eV": -1.826, "slab_gap_eV": 3.882, "highest_filled_state_shares": {"O": 0.95, "Si": 0.0, "Hf": 0.01, "Ga": 0.04}, "lowest_empty_state_shares": {"O": 0.44, "Si": 0.0, "Hf": 0.54, "Ga": 0.02}, "threshold_shift_V": 0.166, "largest_force_left_eV_per_angstrom": 0.056, "dopants": {"Ga": {"effective_coordination_number": 4.0, "oxygen_bond_angstrom": 1.86, "share_of_its_oxygens_on_Si": 0.24, "share_of_its_oxygens_on_Hf": 0.68}}, "Si_O_Si_bridges": 44, "oxygens_on_one_Si": 8, "O_O_bonds": 0}, "structure_from_the_learned_potentials": {"cell_angstrom": [10.5, 10.5, 29.0], "elements": "O O O O O O Si O O O O Si O Si O O O O O O Si Si O O O Si O O Si Si O O Si O O O Si Si O O O Si O Si O Si O O O O O Si Si Si O O Si Si O Si O Si O Si O O O Si O O O Si O Hf Hf O O Hf O Hf Hf O O Hf O O Hf O O O O O Hf Hf Hf O O O O O O Hf O Hf O O O Hf O Hf O Hf Hf Hf O O Hf O O O O O O Hf O O O O O O O O Hf O O O Hf Hf O O Hf Hf O O Ga Ga O Ga O O O Ga O O Ga O O O Ga O O Ga O Ga", "tags": "01110010100100101010101110010100001011001011010001100111001001001101110112221122112222222111111122212222122211122111112121111222112112212122211111111111111111111111", "positions_angstrom": [[5.513, 0.102, 5.81], [9.907, 0.535, 10.14], [0.011, 6.573, 12.302], [6.178, 7.095, 10.552], [1.048, 9.253, 6.574], [4.401, 6.578, 8.698], [4.352, 3.574, 9.952], [0.268, 1.223, 5.769], [5.197, 0.162, 14.792], [9.171, 1.807, 7.755], [7.974, 6.078, 5.641], [3.491, 1.2, 11.164], [6.774, 4.021, 6.619], [9.333, 6.546, 8.383], [6.781, 0.988, 12.724], [2.059, 8.61, 8.888], [9.32, 8.859, 11.414], [5.366, 3.629, 8.701], [9.333, 6.628, 9.982], [2.837, 3.448, 9.261], [5.037, 7.712, 9.625], [8.251, 4.642, 6.42], [4.413, 4.625, 11.214], [7.965, 6.888, 12.338], [6.118, 3.696, 13.096], [6.03, 10.327, 8.824], [4.247, 4.987, 6.656], [6.283, 0.006, 10.391], [10.263, 1.562, 8.908], [2.553, 9.182, 10.264], [8.074, 7.434, 7.828], [4.642, 2.486, 6.402], [9.298, 1.867, 6.135], [9.106, 3.44, 5.698], [10.387, 0.428, 12.766], [2.879, 0.58, 6.309], [5.967, 10.374, 11.974], [0.147, 4.985, 12.685], [4.71, 0.629, 8.284], [7.489, 8.835, 5.714], [4.279, 0.221, 12.279], [4.408, 0.924, 6.694], [1.33, 9.315, 11.302], [0.563, 0.353, 14.264], [7.22, 0.104, 7.771], [4.912, 4.781, 12.794], [5.75, 8.758, 8.587], [9.016, 5.047, 7.809], [2.831, 7.26, 6.753], [2.188, 2.104, 11.474], [3.05, 0.182, 10.032], [1.318, 0.357, 6.69], [1.547, 7.996, 7.48], [1.608, 3.284, 10.459], [0.635, 4.951, 14.24], [1.191, 4.432, 11.524], [7.268, 7.373, 6.395], [4.265, 6.544, 7.076], [6.144, 8.862, 12.499], [5.257, 3.793, 7.088], [1.049, 0.831, 8.226], [6.427, 7.309, 12.136], [5.643, 7.14, 6.434], [7.098, 10.354, 6.159], [4.681, 2.173, 10.715], [3.883, 8.312, 10.632], [0.276, 7.023, 7.763], [10.366, 10.092, 11.396], [5.507, 6.281, 12.953], [0.284, 2.926, 9.605], [8.124, 0.929, 5.497], [9.303, 7.247, 11.487], [8.853, 1.143, 17.883], [0.504, 1.886, 23.072], [0.504, 7.141, 23.07], [5.757, 3.04, 23.494], [9.264, 7.299, 19.995], [9.048, 2.285, 16.326], [9.258, 8.291, 23.495], [9.255, 9.726, 21.966], [4.229, 2.257, 19.616], [0.597, 5.856, 18.37], [2.249, 8.289, 23.496], [7.504, 7.143, 23.075], [7.504, 0.637, 21.486], [4.003, 0.637, 21.484], [2.254, 4.475, 21.974], [5.755, 8.29, 23.503], [9.255, 5.849, 23.444], [5.577, 4.494, 19.889], [5.834, 9.652, 19.915], [7.414, 5.859, 18.312], [7.342, 7.472, 19.638], [0.627, 7.507, 19.471], [7.539, 0.157, 19.028], [9.611, 7.04, 16.258], [7.508, 3.363, 21.679], [4.004, 5.888, 21.488], [0.507, 5.88, 21.491], [5.267, 7.236, 19.373], [0.506, 3.354, 21.681], [4.004, 7.139, 23.075], [5.751, 0.599, 23.44], [2.253, 9.724, 21.965], [0.444, 9.006, 18.076], [0.504, 8.604, 21.672], [2.257, 5.847, 23.445], [5.756, 4.48, 21.969], [9.943, 3.907, 17.064], [3.968, 9.067, 19.175], [2.747, 7.253, 19.287], [5.754, 9.728, 21.971], [9.258, 4.478, 21.973], [7.4, 3.93, 19.107], [4.187, 8.862, 17.176], [9.292, 4.016, 19.806], [0.526, 5.451, 16.145], [3.867, 0.626, 18.751], [2.252, 3.036, 23.502], [7.624, 8.745, 18.212], [4.005, 3.362, 21.684], [6.261, 2.02, 19.393], [2.52, 4.222, 19.771], [4.013, 5.729, 19.087], [3.705, 8.256, 14.432], [9.253, 0.596, 23.439], [4.005, 8.611, 21.686], [0.504, 0.63, 21.487], [4.19, 5.926, 16.906], [9.318, 10.11, 19.926], [7.503, 5.889, 21.491], [0.957, 1.869, 18.846], [7.67, 6.687, 16.413], [9.255, 3.038, 23.499], [5.752, 5.848, 23.443], [1.705, 7.152, 16.176], [7.505, 1.893, 23.068], [0.632, 3.799, 18.848], [7.503, 8.611, 21.684], [2.253, 0.594, 23.437], [4.003, 1.889, 23.07], [3.761, 4.169, 15.944], [2.046, 9.623, 19.904], [7.266, 3.258, 17.286], [7.846, 4.103, 13.758], [5.701, 9.57, 16.193], [1.976, 4.135, 16.721], [0.334, 8.468, 16.337], [0.145, 9.418, 14.876], [7.682, 5.309, 15.102], [7.792, 2.47, 14.754], [6.111, 1.843, 14.173], [2.171, 0.528, 14.148], [3.817, 4.618, 13.988], [3.623, 9.998, 14.075], [4.349, 3.293, 17.859], [10.463, 1.509, 15.22], [6.542, 8.067, 15.717], [0.507, 0.18, 19.314], [5.048, 2.641, 15.504], [6.372, 0.437, 17.228], [5.762, 2.162, 17.156], [9.226, 4.212, 12.606], [3.505, 7.522, 16.046]]}, "structure_after_r2SCAN": {"cell_angstrom": [10.5, 10.5, 29.0], "elements": "O O O O O O Si O O O O Si O Si O O O O O O Si Si O O O Si O O Si Si O O Si O O O Si Si O O O Si O Si O Si O O O O O Si Si Si O O Si Si O Si O Si O Si O O O Si O O O Si O Hf Hf O O Hf O Hf Hf O O Hf O O Hf O O O O O Hf Hf Hf O O O O O O Hf O Hf O O O Hf O Hf O Hf Hf Hf O O Hf O O O O O O Hf O O O O O O O O Hf O O O Hf Hf O O Hf Hf O O Ga Ga O Ga O O O Ga O O Ga O O O Ga O O Ga O Ga", "tags": "01110010100100101010101110010100001011001011010001100111001001001101110112221122112222222111111122212222122211122111112121111222112112212122211111111111111111111111", "positions_angstrom": [[5.513, 0.102, 5.81], [9.897, 0.514, 10.109], [0.124, 6.656, 12.256], [6.223, 7.117, 10.534], [1.048, 9.253, 6.574], [4.401, 6.578, 8.698], [4.357, 3.595, 9.939], [0.268, 1.223, 5.769], [5.407, 0.298, 14.696], [9.171, 1.807, 7.755], [7.974, 6.078, 5.641], [3.536, 1.212, 11.164], [6.774, 4.021, 6.619], [9.333, 6.546, 8.383], [6.976, 1.036, 12.617], [2.059, 8.61, 8.888], [9.333, 8.89, 11.444], [5.366, 3.629, 8.701], [9.359, 6.651, 9.979], [2.837, 3.448, 9.261], [5.051, 7.708, 9.624], [8.251, 4.642, 6.42], [4.482, 4.675, 11.167], [8.035, 6.871, 12.319], [6.304, 3.801, 12.974], [6.03, 10.327, 8.824], [4.247, 4.987, 6.656], [6.369, 0.047, 10.352], [10.263, 1.562, 8.908], [2.571, 9.17, 10.263], [8.074, 7.434, 7.828], [4.642, 2.486, 6.402], [9.298, 1.867, 6.135], [9.106, 3.44, 5.698], [10.491, 0.512, 12.693], [2.879, 0.58, 6.309], [6.106, 10.425, 11.929], [0.318, 5.066, 12.599], [4.71, 0.629, 8.284], [7.489, 8.835, 5.714], [4.434, 0.256, 12.223], [4.408, 0.924, 6.694], [1.336, 9.301, 11.282], [0.792, 0.493, 14.123], [7.22, 0.104, 7.771], [5.039, 4.831, 12.714], [5.75, 8.758, 8.587], [9.016, 5.047, 7.809], [2.831, 7.26, 6.753], [2.221, 2.112, 11.46], [3.082, 0.17, 10.06], [1.318, 0.357, 6.69], [1.547, 7.996, 7.48], [1.635, 3.28, 10.437], [0.869, 5.018, 14.13], [1.332, 4.514, 11.433], [7.268, 7.373, 6.395], [4.265, 6.544, 7.076], [6.29, 8.915, 12.455], [5.257, 3.793, 7.088], [1.049, 0.831, 8.226], [6.511, 7.352, 12.107], [5.643, 7.14, 6.434], [7.098, 10.354, 6.159], [4.701, 2.208, 10.711], [3.901, 8.3, 10.636], [0.276, 7.023, 7.763], [10.395, 10.109, 11.37], [5.572, 6.346, 12.93], [0.286, 2.914, 9.63], [8.124, 0.929, 5.497], [9.366, 7.277, 11.476], [9.306, 1.362, 17.693], [1.027, 2.033, 22.878], [1.028, 7.288, 22.876], [6.28, 3.186, 23.299], [9.751, 7.47, 19.866], [9.375, 2.492, 16.119], [9.782, 8.438, 23.3], [9.779, 9.873, 21.772], [4.729, 2.344, 19.469], [1.025, 5.986, 18.225], [2.773, 8.436, 23.302], [8.027, 7.29, 22.881], [8.027, 0.784, 21.291], [4.527, 0.784, 21.289], [2.778, 4.622, 21.779], [6.278, 8.438, 23.308], [9.778, 5.996, 23.249], [6.101, 4.627, 19.703], [6.381, 9.742, 19.716], [7.909, 6.015, 18.148], [7.842, 7.643, 19.454], [1.112, 7.608, 19.31], [8.046, 0.29, 18.784], [9.993, 7.159, 16.084], [8.031, 3.51, 21.484], [4.528, 6.035, 21.294], [1.031, 6.027, 21.296], [5.761, 7.355, 19.162], [1.029, 3.501, 21.487], [4.527, 7.286, 22.88], [6.275, 0.746, 23.246], [2.777, 9.871, 21.771], [0.934, 9.116, 17.922], [1.028, 8.751, 21.478], [2.781, 5.994, 23.25], [6.279, 4.627, 21.775], [10.285, 4.073, 16.918], [4.48, 9.167, 19.001], [3.233, 7.363, 19.139], [6.277, 9.874, 21.776], [9.782, 4.624, 21.778], [7.914, 4.084, 18.91], [4.61, 8.951, 17.011], [9.8, 4.147, 19.627], [0.869, 5.585, 16.006], [4.437, 0.734, 18.546], [2.776, 3.183, 23.307], [8.14, 8.857, 17.972], [4.528, 3.509, 21.49], [6.751, 2.134, 19.196], [2.997, 4.378, 19.612], [4.505, 5.841, 18.931], [3.966, 8.343, 14.283], [9.777, 0.743, 23.244], [4.529, 8.758, 21.491], [1.027, 0.777, 21.292], [4.586, 6.015, 16.75], [9.821, 10.272, 19.715], [8.027, 6.036, 21.296], [1.481, 1.982, 18.662], [8.041, 6.872, 16.251], [9.778, 3.186, 23.304], [6.276, 5.996, 23.249], [2.092, 7.254, 16.026], [8.028, 2.04, 22.874], [1.139, 3.909, 18.633], [8.027, 8.758, 21.49], [2.776, 0.741, 23.243], [4.527, 2.036, 22.875], [4.086, 4.234, 15.872], [2.585, 9.788, 19.715], [7.633, 3.427, 17.106], [8.024, 4.248, 13.634], [6.081, 9.712, 16.01], [2.31, 4.233, 16.68], [0.731, 8.574, 16.194], [0.378, 9.603, 14.828], [7.969, 5.435, 15.006], [8.051, 2.587, 14.588], [6.368, 1.956, 14.033], [2.394, 0.604, 13.93], [3.974, 4.608, 13.92], [3.852, 10.083, 13.993], [4.765, 3.42, 17.752], [10.802, 1.732, 15.029], [6.895, 8.21, 15.495], [1.026, 0.293, 19.106], [5.383, 2.753, 15.406], [6.866, 0.562, 16.988], [6.178, 2.272, 17.016], [9.415, 4.282, 12.505], [3.902, 7.603, 15.902]]}, "run_times": ["melt and quench of 2 cells with the learned potential PET-MAD, 64 runs (164 atoms): 2,658 to 6,344 s each on 4 vCPUs (AMD EPYC, Intel Xeon).", "r²SCAN relaxation, 128 runs (164 atoms): 89 to 1,094 s each on 16 vCPUs (AMD EPYC, Intel Xeon).", "HSE06 single point, 4 runs (164 atoms): 358 to 728 s each on 16 vCPUs (AMD EPYC, Intel Xeon)."]}